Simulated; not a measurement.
{"formula": "Cu2HgGeSeS3", "space_group": "Cm", "property": "point defect", "of": {"defect": "Ge vacancy"}, "method": {"name": "r²SCAN supercell at one k-point, searched from several starting structures in PBEsol, corrected for its size, and set against HSE06's band edges", "program": "VASP 6.6.1, with our DFT code for the band edges and the permittivity, and pydefect 0.10.1 for the correction"}, "notes": ["Charges from +2 to −4 were calculated, in a supercell of 48 atoms whose images lie 10.3 Å apart. There, at one mean-value k-point, away from Γ, VASP relaxed 49 defect structures with PBEsol, and then, with r²SCAN, the best at each charge that the defect held. A relaxation stops, often at its first step in the second functional, once it is predicted to gain under 4 meV more in the first or 8 meV in the second, and that gain is counted. One that runs out of steps may have up to 50 meV left. The size correction (after Kumagai and Oba) uses a static permittivity of 12.9 to 16.3 by axis, from our DFT code's perturbation theory with r²SCAN. That functional gives this crystal a direct gap of only 0.24 eV, so the permittivity is a rough one, from a coarse k-mesh that avoids the points of high symmetry.", "At a charge of −2 or above, the vacancy's holes can bond the anions around it in many ways. So further starting structures brought those anions together, or moved one towards the empty site. The most promising new structures, if any, were also relaxed in r²SCAN, and count where it finds them clearly lower. A still lower one isn't ruled out.", "The remaining notes are on the crystal's structure and ground state.", "r²SCAN puts Cu's and Ag's filled d levels too high, so such a compound's gap is typically 0.6 to 1.1 eV too narrow, and can close."], "caution": "Some of these results are doubtful; see the notes after them.", "structure": {"cell": {"a": 7.894, "b": 7.877, "c": 6.596, "beta": 126.21}, "sites": [["Cu", "4b", 0, 0.2351, 0], ["Hg", "2a", 0.4911, 0, 0.4839], ["Ge", "2a", 0.9815, 0, 0.4806], ["Se", "2a", 0.3548, 0, 0.7649], ["S", "2a", 0.8938, 0, 0.7505], ["S", "4b", 0.3546, 0.2751, 0.2156]], "relaxed_in": "r²SCAN", "starting_structure": "a calculated one from the Open Quantum Materials Database"}, "values": {"host_band_gap_eV": 0.94, "stable_charges": null, "transition_levels": [{"charges": "+2/0", "above_valence_band_eV": null, "below_conduction_band_eV": null}, {"charges": "0/-1", "above_valence_band_eV": null, "below_conduction_band_eV": null}, {"charges": "-1/-2", "above_valence_band_eV": null, "below_conduction_band_eV": null}], "formation_energy_with_fermi_level_at_valence_band_top_eV": {"+2": 2.65, "0": null, "-1": null, "-2": 4.75, "-3": 6.11, "-4": 6.98}, "formation_energy_with_fermi_level_in_mid_gap_eV": null, "growth_for_these_energies": {"favours_the_defect": "most", "chemical_potentials_from_elements_at_0_K_eV": {"Ge": 0.0}, "in_equilibrium_with": ["the phases into which the crystal would decompose, in its place", "elemental Ge"]}, "unpaired_electrons": {"+2": 0, "0": 0, "-1": 1, "-2": 0}}, "ground_state": {"method": "r²SCAN", "program": "our DFT code", "energy_above_hull_meV_per_atom": 24, "magnetic_order": "none"}, "notes_on_the_results": {"notes": ["Aligned by the mean electrostatic potential, HSE06's valence-band top lies 0.58 eV below r²SCAN's, and its conduction-band bottom 0.12 eV above r²SCAN's, whose gap is 0.24 eV with the supercell's settings. These values leave out spin–orbit coupling, which hardly changes the ground state's gap. Unless it is said below, a deep level stays put while those edges move, so its depth changes by that edge's shift.", "It isn't clear whether one of its orbitals shifts with a band edge from r²SCAN to HSE06, which leaves its level (−1/−2) unsettled.", "At a charge of −2, one Se atom nearby moves 3.0 Å, into the empty site, and then has 3 S at 2.40 to 2.57 Å. At a charge of −1, with one unpaired electron and 59% of the atoms' spin on one Se, three S and two Cu, one Se atom nearby moves 2.7 Å, into the empty site, and then has 3 S at 2.36 to 2.52 Å. At a charge of +2, one S atom nearby moves 2.3 Å, into the empty site, and then has 2 S at 2.08 to 2.11 Å and 1 Se at 2.57 Å.", "At a charge of 0 it or the atoms near it can rearrange, but the best such structure that was found misses being stable by 0.19 eV where it comes nearest: one S atom nearby moves 2.2 Å, into the empty site, and then has 2 S at 2.11 Å.", "These energies put the crystal 24 meV per atom above its competing phases of other formulas, which is within the functional's error, so it is taken as level with them, which narrows the chemical potentials' range or fixes them.", "At a charge of 0 the defect can capture an electron from the conduction-band bottom, which frees 0.75 eV. Its luminescence isn't settled, since its level (0/−1) turns on whether one of its orbitals moves with a band edge, which is in doubt, so these numbers are only for information. The atoms then rearrange, by 37.8 amu^½ Å in mass-weighted distance, and give 1.13 eV to phonons, which is more than that, so it gives off no light. Of that relaxation, 0.10 eV is the correction for the cell's size, mostly for the ions' polarisation beyond it. The motion and its forces are only those within the cell. An atom moves by 1.5 Å or more, so that distance is too long if a like site lies nearer. By the forces that set off that motion, the phonons' mean energy is 8 meV, and so the Huang–Rhys factor is 139. The two states' parabolas cross 0.03 eV up, which is the classical barrier to capture without light. Any error in HSE06's gap passes into these energies. This capture is at the level (0/−1), 0.20 eV above the valence-band top and 0.75 eV below the conduction-band bottom. That isn't among the levels above, since the state at a charge of 0 misses being stable by 0.19 eV where it comes nearest. In that state, one S atom nearby moves 2.2 Å, into the empty site, and then has 2 S at 2.11 Å.", "The closed shell at a charge of 0 came out unstable beside a stable open one, from whose structure it wasn't started. So a lower form or spin of it may have been missed, and its energy and levels aren't settled. That charge may be the lowest in mid-gap, so the energy there isn't settled.", "These numbers aren't settled, and are only for information. The charges that came out stable are +2, −1 and −2. With the Fermi level at the valence-band top, the formation energy came out at 3.62 eV at a charge of 0 and 3.81 eV at −1. Counted from the valence-band top, the runs put the level (+2/−1) at 0.39 eV and the level (−1/−2) at 0.94 eV. In mid-gap the formation energy came out at 3.34 eV.", "At a charge of −3 and −4, where it isn't stable, the last carriers may be the band's own, which only so small a cell holds near the defect. The size correction reaches 2.7 eV, so the energy at a charge of −3 and −4 is less sure. At a charge of −2 and −1 it has in effect become Se on Ge's site beside a vacancy of Se. At a charge of +2 it has in effect become S on Ge's site beside a vacancy of S. No barrier to that change was calculated, so a plain vacancy may persist, with other levels. Only the nearest neighbours are listed, so longer bonds may be left out."], "on_the_method": {"known_error": "This sort of defect wasn't checked systematically, but donors' levels deeper than 0.1 eV were 0.4 eV from measured ones on average, and anion vacancies' 0.6 eV; formation energies were 0.5 eV off for Schottky and Frenkel pairs, nearly all in halides, and a like calculation of neutral oxygen vacancies was 0.8 eV off."}}, "run_times": {"this_property": ["Our DFT code, r²SCAN single point (8 atoms, 60 k-points): 10 s on 4 vCPUs (AMD EPYC).", "Our DFT code, HSE06 single point with band energies, 2 runs (8 atoms, 100 k-points): 84 s (bands at 3 k-points) and 1.8 min (bands at 5 k-points) on 16 vCPUs (AMD EPYC).", "Our DFT code, HSE06 single point (8 atoms, 100 k-points): 56 s on 16 vCPUs (AMD EPYC).", "Our DFT code, r²SCAN single point with band energies (8 atoms, 128 k-points, bands at 4 k-points): 15 s on 4 vCPUs (AMD EPYC).", "Our DFT code, r²SCAN DFPT permittivity and Born charges with their ground state (8 atoms, 60 k-points): 2.8 min on 16 vCPUs (AMD EPYC).", "Our DFT code, r²SCAN DFPT Γ-point phonons with their ground state (8 atoms, 60 k-points): 13 min on 16 vCPUs (AMD EPYC).", "pydefect, finite-size charge corrections, 49 runs: 2 to 4 s each on 4 vCPUs, summing to 1.9 min.", "Its runs, timed or not, include those on the perfect crystal, and any on an element, but not those behind its hull of competing phases."]}}